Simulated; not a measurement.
{"formula": "MnRh3Ga2", "space_group": "P-3m1", "property": "relaxed structure and formation energy", "method": {"name": "r²SCAN", "program": "our DFT code", "known_error": "On magnetic metals in our tests, it missed measured formation enthalpies by 0.08 eV per atom and volumes by 2% on average. Its competing phases and elements may have used any of our builds. Put on one zero, their energies agreed within 0.13 meV per atom in nine of ten, but about one magnetic run in fifty ended in another state."}, "notes": ["A learned potential took the relaxation's first steps, and DFT finished it. No distortion of lower symmetry was looked for, except any that an order of spins or orbitals brings, so the crystal may be unstable against one.", "The hull is built from a list of measured and predicted phases of these elements, in the same method. Most of those were relaxed by a learned potential and then loosely by DFT, which in a few left the potential's cell as it was.", "In our tests the cohesive energies of 22 transition metals missed by 0.4 eV per atom on average, and a compound carries its elements' errors in proportion.", "The states at the Fermi level are averaged over about 0.1 eV.", "A label such as Rh1 counts that element's sites, in the structure's order.", "The formation energy is relative to antiferromagnetic δ-Mn (lower in r²SCAN than its usual form), fcc Rh and α-Ga.", "r²SCAN can give a metal moments that are too large, or that the real one lacks, and can choose the wrong order."], "caution": "Some of these results are doubtful; see the notes after them.", "structure": {"cell": {"a": 4.255, "c": 5.219}, "sites": [["Mn", "1a", 0, 0, 0], ["Rh", "1b", 0, 0, 0.5], ["Rh", "2d", "1/3", "2/3", 0.1787], ["Ga", "2d", "1/3", "2/3", 0.6813]], "relaxed_in": "r²SCAN", "before_relaxation": {"source": "a guess, made by putting other elements into another crystal's structure, and relaxing or resizing it with learned potentials", "space_group": "P-3m1", "cell": {"a": 4.264, "c": 5.216}, "sites": [["Mn", "1a", 0, 0, 0], ["Rh", "1b", 0, 0, 0.5], ["Rh", "2d", "1/3", "2/3", 0.1792], ["Ga", "2d", "1/3", "2/3", 0.682]]}}, "values": {"formation_energy_eV_per_atom": -0.729, "energy_above_hull_meV_per_atom": 0, "cohesive_energy_eV_per_atom": 4.93, "band_gap_eV": 0.0, "states_at_fermi_level_per_eV_per_atom": 0.21, "unenhanced_sommerfeld_coefficient_mJ_per_K2_per_mol_of_atoms": 0.49, "density_g_per_cm3": 10.21, "volume_Å3_per_atom": 13.64, "magnetic_order": "ferromagnetic", "kind_of_order_is_decided_in_this_method": true, "net_moment_μB_per_formula_unit": 4.67, "dimensions_of_bonding": 3, "is_polar": false, "nearest_neighbours_Å": {"Rh–Ga": 2.56, "Mn–Rh": 2.61}, "neighbours": {"Mn": "8 Rh (2 at 2.61 and 6 at 2.63 Å) and 6 Ga at 2.97 Å", "Rh1": "2 Mn at 2.61 Å, 6 Ga at 2.63 Å and 6 Rh at 2.97 Å", "Rh2": "5 Ga (3 at 2.56, 1 at 2.60 and 1 at 2.62 Å), 3 Mn at 2.63 Å and 6 Rh (3 at 2.97 and 3 at 3.08 Å)", "Ga": "8 Rh at 2.56 to 2.63 Å and 3 Mn at 2.97 Å"}, "shortest_distances_of_other_pairs_Å": {"Ga–Ga": 3.1}, "lowest_mixture_of_other_formulas": [{"formula": "MnRh4Ga3", "space_group": "R-3m", "share_of_atoms": 0.667, "formation_energy_eV_per_atom": -0.741, "structure_is_by_analogy": true}, {"formula": "Rh2MnGa", "space_group": "Fm-3m", "share_of_atoms": 0.333, "formation_energy_eV_per_atom": -0.681, "structure_is_from": "the Materials Project"}], "energy_above_that_mixture_meV_per_atom": -8}, "repeats": [{"of": "relaxation and ground state", "report": ["VASP relaxed MnRh₃Ga₂ again in r²SCAN, from our DFT code's structure but with its own starting spins, with VASP's own PAW files and energies of the elements. Our DFT code's values are in brackets.", "It has space group P-3m1, with a = 4.256 Å (4.255 Å), c = 5.224 Å (5.219 Å), and no atom shifted by more than 0.001 Å within the cell.", "Formation energy: −0.725 eV per atom (−0.729).", "Volume: 13.66 Å³ per atom (13.64).", "Gap: 0.00 eV (0.00).", "Net moment: 4.66 μB per formula unit (4.67).", "Largest site moment: 3.92 μB (3.92).", "Magnetism: ferromagnetic, with a net moment of 4.66 μB per formula unit (μ₀M = 0.662 T). The moments within atomic spheres, whose radii are about 0.4 of each atom's shortest bond and so grow with it, are Mn 3.92, Rh1 0.24, Rh2 0.27 μB.", "This is the lowest state found from seven collinear starts. On the structure relaxed from parallel spins, rougher runs with fewer k-points give the states these energies in meV per Mn, by the share of Mn–Mn pairs that are opposed: parallel, 0; none at 4.26 Å, all at 5.22 Å and none at 7.37 Å, +16.7; none at 4.26 Å, half at 5.22 Å and none at 7.37 Å, +30; 2/3 at 4.26 Å, all at 5.22 Å and 1/3 at 7.37 Å, +31. With the full k-points, and relaxed only where that promised a gain, the best other state lies 26 meV per Mn higher. The list leaves out further states, from +42 up."], "run_times": {"this_calculation": ["The learned potential PET-OMat, finite-difference Hessian to precondition DFT's relaxation, 2 runs (6 atoms): 6 to 7 s each on 4 vCPUs (AMD EPYC)."]}}], "notes_on_the_results": {"notes": ["Learned potentials relaxed some other structures of this formula and put them higher, and DFT didn't calculate them, so one may still be lower. The nearest is in space group Cmmm, and is estimated to lie about 25 meV per atom higher.", "The relaxed crystal is itself among the listed phases, one built by analogy with a form of TmRh₃Ga₂.", "Its electrons could fill whole bands, but these overlap the next by at least 1.75 eV."]}, "run_times": {"relaxation_and_ground_state": ["The learned potential PET-OMat, first guess at the structure, which DFT may not use (6 atoms): 11 s on 4 vCPUs (AMD EPYC).", "Our DFT code, r²SCAN single point, 6 runs (spin-polarised): from 7 s (6 atoms, 135 k-points) to 26 s (6 atoms, 1,152 k-points) on 4 vCPUs (AMD EPYC), summing to 82 s.", "Our DFT code, r²SCAN single point, 6 runs (spin-polarised): from 9 s (12 atoms, 256 k-points, light settings) to 25 s (24 atoms, 128 k-points, light settings) on 16 vCPUs (AMD EPYC), summing to 94 s.", "Our DFT code, r²SCAN relaxation, 3 runs (spin-polarised): from 9 s (6 atoms, 525 k-points, 5 steps) to 21 s (6 atoms, 1,152 k-points, 4 steps) on 16 vCPUs (AMD EPYC), summing to 49 s.", "Our DFT code, r²SCAN single point (12 atoms, 576 k-points, spin-polarised): 2.1 min on 16 vCPUs (AMD EPYC).", "Our DFT code, r²SCAN relaxation (12 atoms, 576 k-points, spin-polarised, 4 steps): 2.8 min on 16 vCPUs (AMD EPYC).", "Our DFT code, r²SCAN single point with band energies (6 atoms, 1,152 k-points, bands at 330 k-points, spin-polarised): 16 s on 16 vCPUs (AMD EPYC).", "Together these used 2.1 vCPU-hours."]}}